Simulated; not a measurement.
{"series": "A free film of tetragonal (P4₂/nmc) ZrO2 with (110) faces, 6 layers of cations thick, at its crystal's own lattice, with n × (HCl taken up) on each face of the cell", "what_changes": "the number n", "about": "These values are gathered from the members' own records, and the series may have further members that aren't given here. A pair of members is compared in the methods that have both. The methods disagree on it if two put it in opposite orders, each by more than any stated margin, and it's otherwise too close to tell if one is within that margin. Signs are counted likewise. A percentage is null where the mean size is within the margin. Agreement between methods doesn't show that they're right.", "quantities": [{"quantity": "the mean surface energy of its two faces, against free HCl at 0 K, in J/m²", "methods_and_checks": ["Single points, in VASP unless another code is named, on r²SCAN+rVV10 structures that the learned potential PET-MAD searched, at 0 K with static nuclei. One-shot HSE06 is HSE06's energy and levels on r²SCAN+rVV10's orbitals, without self-consistency. It hasn't been checked against measurements. A search with twice the effort, from another seed, found a lower form, by over 0.02 J/m², in 3 of 34 films with an ending or moved ions that keep their phase. The largest gain was 0.09 J/m², or 8% of their mean surface energy. The records give the forms so found, but a film with no such start may have missed as much."], "members": [{"member": "n = 1", "note": "A film that we count as having left this phase is 0.37 J/m² lower in r²SCAN+rVV10. Any faces with which it leaves its phase are passed over, so its faces needn't be those that it has at other thicknesses. It was cut through a plane of cations, which left at least one face grooved or stepped, with its outer plane only partly filled. Its layers here are equal groups of cations in order of their heights as cut, and one may span two planes. It lies on another cut of the crystal than the one that breaks the fewest bonds, on which it ended higher or left its phase. Like films may lie on either cut, and a difference between them can be mainly due to that. The bare film that its change counts from lies on another cut of the crystal, so that change includes rearranging the film from one cut to the other. The bare film that its change counts from is only metastable, 0.54 J/m² over one that has left the phase, in r²SCAN+rVV10.", "r²SCAN+rVV10": 0.818, "r²SCAN": 0.645, "PBEsol": 0.585, "LDA": 0.674, "one-shot HSE06": 0.544, "HSE06": 0.541}, {"member": "n = 2", "note": "A film that we count as having left this phase is 0.28 J/m² lower in r²SCAN+rVV10. Any faces with which it leaves its phase are passed over, so its faces needn't be those that it has at other thicknesses. The bare film that its change counts from is only metastable, 0.54 J/m² over one that has left the phase, in r²SCAN+rVV10.", "r²SCAN+rVV10": -0.012, "r²SCAN": 0.006, "PBEsol": -0.023, "LDA": -0.264, "one-shot HSE06": 0.098, "HSE06": 0.093}], "agreement": {"margin": 0.02, "all methods": {"on_each_member's_sign": {"agree": 1, "disagree": 1}, "on_each_pair's_order": {"agree": 1, "disagree": 0}}, "r²SCAN against r²SCAN+rVV10": {"on_each_member's_sign": {"agree": 1, "disagree": 0, "too_close_to_tell": 1}, "on_each_pair's_order": {"agree": 1, "disagree": 0}, "mean_difference": -0.0775, "mean_absolute_difference_as_percent_of_the_mean_size": 23.0, "mean_absolute_difference_in_changes_between_members_as_percent_of_their_mean_size": 23.0}, "PBEsol against r²SCAN+rVV10": {"on_each_member's_sign": {"agree": 1, "disagree": 0, "too_close_to_tell": 1}, "on_each_pair's_order": {"agree": 1, "disagree": 0}, "mean_difference": -0.122, "mean_absolute_difference_as_percent_of_the_mean_size": 29.4, "mean_absolute_difference_in_changes_between_members_as_percent_of_their_mean_size": 26.7}, "LDA against r²SCAN+rVV10": {"on_each_member's_sign": {"agree": 1, "disagree": 0, "too_close_to_tell": 1}, "on_each_pair's_order": {"agree": 1, "disagree": 0}, "mean_difference": -0.198, "mean_absolute_difference_as_percent_of_the_mean_size": 47.7, "mean_absolute_difference_in_changes_between_members_as_percent_of_their_mean_size": 13.0}, "one-shot HSE06 against r²SCAN+rVV10": {"on_each_member's_sign": {"agree": 1, "disagree": 0, "too_close_to_tell": 1}, "on_each_pair's_order": {"agree": 1, "disagree": 0}, "mean_difference": -0.082, "mean_absolute_difference_as_percent_of_the_mean_size": 46.3, "mean_absolute_difference_in_changes_between_members_as_percent_of_their_mean_size": 46.3}, "HSE06 against r²SCAN+rVV10": {"on_each_member's_sign": {"agree": 1, "disagree": 0, "too_close_to_tell": 1}, "on_each_pair's_order": {"agree": 1, "disagree": 0}, "mean_difference": -0.086, "mean_absolute_difference_as_percent_of_the_mean_size": 46.0, "mean_absolute_difference_in_changes_between_members_as_percent_of_their_mean_size": 46.0}}}, {"quantity": "the film's energy over the compound's usual crystal, against free HCl at 0 K, in meV per cation", "methods_and_checks": ["Single points, in VASP unless another code is named, on r²SCAN+rVV10 structures that the learned potential PET-MAD searched, at 0 K with static nuclei. One-shot HSE06 is HSE06's energy and levels on r²SCAN+rVV10's orbitals, without self-consistency. It hasn't been checked against measurements. A search with twice the effort, from another seed, found a lower form, by over 0.02 J/m², in 3 of 34 films with an ending or moved ions that keep their phase. The largest gain was 0.09 J/m², or 8% of their mean surface energy. The records give the forms so found, but a film with no such start may have missed as much."], "members": [{"member": "n = 1", "note": "A film that we count as having left this phase is 0.37 J/m² lower in r²SCAN+rVV10. Any faces with which it leaves its phase are passed over, so its faces needn't be those that it has at other thicknesses. It was cut through a plane of cations, which left at least one face grooved or stepped, with its outer plane only partly filled. Its layers here are equal groups of cations in order of their heights as cut, and one may span two planes. It lies on another cut of the crystal than the one that breaks the fewest bonds, on which it ended higher or left its phase. Like films may lie on either cut, and a difference between them can be mainly due to that. The bare film that its change counts from lies on another cut of the crystal, so that change includes rearranging the film from one cut to the other. The bare film that its change counts from is only metastable, 0.54 J/m² over one that has left the phase, in r²SCAN+rVV10.", "r²SCAN+rVV10": 286.0, "r²SCAN": 257.3, "PBEsol": 239.8, "LDA": 240.1, "one-shot HSE06": 246.3, "HSE06": 244.1}, {"member": "n = 2", "note": "A film that we count as having left this phase is 0.28 J/m² lower in r²SCAN+rVV10. Any faces with which it leaves its phase are passed over, so its faces needn't be those that it has at other thicknesses. The bare film that its change counts from is only metastable, 0.54 J/m² over one that has left the phase, in r²SCAN+rVV10.", "r²SCAN+rVV10": 57.6, "r²SCAN": 81.4, "PBEsol": 72.4, "LDA": -17.8, "one-shot HSE06": 123.6, "HSE06": 120.8}], "agreement": {"margin": 3.0, "all methods": {"on_each_member's_sign": {"agree": 1, "disagree": 1}, "on_each_pair's_order": {"agree": 1, "disagree": 0}}, "r²SCAN against r²SCAN+rVV10": {"on_each_member's_sign": {"agree": 2, "disagree": 0}, "on_each_pair's_order": {"agree": 1, "disagree": 0}, "mean_difference": -2.45, "mean_absolute_difference_as_percent_of_the_mean_size": 15.3, "mean_absolute_difference_in_changes_between_members_as_percent_of_their_mean_size": 23.0}, "PBEsol against r²SCAN+rVV10": {"on_each_member's_sign": {"agree": 2, "disagree": 0}, "on_each_pair's_order": {"agree": 1, "disagree": 0}, "mean_difference": -15.7, "mean_absolute_difference_as_percent_of_the_mean_size": 17.8, "mean_absolute_difference_in_changes_between_members_as_percent_of_their_mean_size": 26.7}, "LDA against r²SCAN+rVV10": {"on_each_member's_sign": {"agree": 1, "disagree": 1}, "on_each_pair's_order": {"agree": 1, "disagree": 0}, "mean_difference": -60.7, "mean_absolute_difference_as_percent_of_the_mean_size": 35.3, "mean_absolute_difference_in_changes_between_members_as_percent_of_their_mean_size": 12.9}, "one-shot HSE06 against r²SCAN+rVV10": {"on_each_member's_sign": {"agree": 2, "disagree": 0}, "on_each_pair's_order": {"agree": 1, "disagree": 0}, "mean_difference": 13.2, "mean_absolute_difference_as_percent_of_the_mean_size": 30.8, "mean_absolute_difference_in_changes_between_members_as_percent_of_their_mean_size": 46.3}, "HSE06 against r²SCAN+rVV10": {"on_each_member's_sign": {"agree": 2, "disagree": 0}, "on_each_pair's_order": {"agree": 1, "disagree": 0}, "mean_difference": 10.6, "mean_absolute_difference_as_percent_of_the_mean_size": 30.6, "mean_absolute_difference_in_changes_between_members_as_percent_of_their_mean_size": 46.0}}}, {"quantity": "the film's gap, in eV", "methods_and_checks": ["Single points, in VASP unless another code is named, on r²SCAN+rVV10 structures that the learned potential PET-MAD searched, at 0 K with static nuclei. One-shot HSE06 is HSE06's energy and levels on r²SCAN+rVV10's orbitals, without self-consistency. The crystals' ionisation energies in HSE06, one-shot or self-consistent, against 9 from photoemission on oxides and GaN: 7% off on average (our mark is 10%), and 3 are too large in size; the changes between them are 71% off (mark 50%), and 24 of 27 go the right way. This missed our marks. A search with twice the effort, from another seed, found a lower form, by over 0.02 J/m², in 3 of 34 films with an ending or moved ions that keep their phase. The largest gain was 0.09 J/m², or 8% of their mean surface energy. The records give the forms so found, but a film with no such start may have missed as much. With hydrogen on the faces, the levels depend on which of several nearly tied arrangements is lowest. In 33 of our first 94 watered films with several forms, those within 0.1 eV of each other differed by over 0.5 eV in the vacuum's step, and by up to 1.9 eV, or 30% of an ionisation energy. One-shot gaps are wider than self-consistent ones by 10% in TiO2, 32% in CeO2, and within 5% of them in our other compounds that had both."], "members": [{"member": "n = 1", "note": "A film that we count as having left this phase is 0.37 J/m² lower in r²SCAN+rVV10. Any faces with which it leaves its phase are passed over, so its faces needn't be those that it has at other thicknesses. It was cut through a plane of cations, which left at least one face grooved or stepped, with its outer plane only partly filled. Its layers here are equal groups of cations in order of their heights as cut, and one may span two planes. It lies on another cut of the crystal than the one that breaks the fewest bonds, on which it ended higher or left its phase. Like films may lie on either cut, and a difference between them can be mainly due to that. The bare film that its change counts from lies on another cut of the crystal, so that change includes rearranging the film from one cut to the other. The bare film that its change counts from is only metastable, 0.54 J/m² over one that has left the phase, in r²SCAN+rVV10.", "r²SCAN+rVV10": 4.56, "one-shot HSE06": 5.78, "HSE06": 5.68}, {"member": "n = 2", "note": "A film that we count as having left this phase is 0.28 J/m² lower in r²SCAN+rVV10. Any faces with which it leaves its phase are passed over, so its faces needn't be those that it has at other thicknesses. The bare film that its change counts from is only metastable, 0.54 J/m² over one that has left the phase, in r²SCAN+rVV10.", "r²SCAN+rVV10": 3.82, "one-shot HSE06": 4.97, "HSE06": 4.8}], "agreement": {"margin": 0.05, "all methods": {"on_each_member's_sign": {"agree": 2, "disagree": 0}, "on_each_pair's_order": {"agree": 1, "disagree": 0}}, "one-shot HSE06 against r²SCAN+rVV10": {"on_each_member's_sign": {"agree": 2, "disagree": 0}, "on_each_pair's_order": {"agree": 1, "disagree": 0}, "mean_difference": 1.19, "mean_absolute_difference_as_percent_of_the_mean_size": 28.3, "mean_absolute_difference_in_changes_between_members_as_percent_of_their_mean_size": 9.5}, "HSE06 against r²SCAN+rVV10": {"on_each_member's_sign": {"agree": 2, "disagree": 0}, "on_each_pair's_order": {"agree": 1, "disagree": 0}, "mean_difference": 1.05, "mean_absolute_difference_as_percent_of_the_mean_size": 25.1, "mean_absolute_difference_in_changes_between_members_as_percent_of_their_mean_size": 18.9}}}, {"quantity": "the crystal's ionisation energy through the film's faces, as their mean, in eV", "methods_and_checks": ["Single points, in VASP unless another code is named, on r²SCAN+rVV10 structures that the learned potential PET-MAD searched, at 0 K with static nuclei. One-shot HSE06 is HSE06's energy and levels on r²SCAN+rVV10's orbitals, without self-consistency. The crystals' ionisation energies in HSE06, one-shot or self-consistent, against 9 from photoemission on oxides and GaN: 7% off on average (our mark is 10%), and 3 are too large in size; the changes between them are 71% off (mark 50%), and 24 of 27 go the right way. This missed our marks. A search with twice the effort, from another seed, found a lower form, by over 0.02 J/m², in 3 of 34 films with an ending or moved ions that keep their phase. The largest gain was 0.09 J/m², or 8% of their mean surface energy. The records give the forms so found, but a film with no such start may have missed as much. With hydrogen on the faces, the levels depend on which of several nearly tied arrangements is lowest. In 33 of our first 94 watered films with several forms, those within 0.1 eV of each other differed by over 0.5 eV in the vacuum's step, and by up to 1.9 eV, or 30% of an ionisation energy. One-shot gaps are wider than self-consistent ones by 10% in TiO2, 32% in CeO2, and within 5% of them in our other compounds that had both."], "members": [{"member": "n = 1", "note": "A film that we count as having left this phase is 0.37 J/m² lower in r²SCAN+rVV10. Any faces with which it leaves its phase are passed over, so its faces needn't be those that it has at other thicknesses. It was cut through a plane of cations, which left at least one face grooved or stepped, with its outer plane only partly filled. Its layers here are equal groups of cations in order of their heights as cut, and one may span two planes. It lies on another cut of the crystal than the one that breaks the fewest bonds, on which it ended higher or left its phase. Like films may lie on either cut, and a difference between them can be mainly due to that. The bare film that its change counts from lies on another cut of the crystal, so that change includes rearranging the film from one cut to the other. The bare film that its change counts from is only metastable, 0.54 J/m² over one that has left the phase, in r²SCAN+rVV10.", "r²SCAN+rVV10": 8.38, "one-shot HSE06": 9.1, "HSE06": 9.08}, {"member": "n = 2", "note": "A film that we count as having left this phase is 0.28 J/m² lower in r²SCAN+rVV10. Any faces with which it leaves its phase are passed over, so its faces needn't be those that it has at other thicknesses. The bare film that its change counts from is only metastable, 0.54 J/m² over one that has left the phase, in r²SCAN+rVV10.", "r²SCAN+rVV10": 8.97, "one-shot HSE06": 9.69, "HSE06": 9.74}], "agreement": {"margin": 0.05, "all methods": {"on_each_member's_sign": {"agree": 2, "disagree": 0}, "on_each_pair's_order": {"agree": 1, "disagree": 0}}, "one-shot HSE06 against r²SCAN+rVV10": {"on_each_member's_sign": {"agree": 2, "disagree": 0}, "on_each_pair's_order": {"agree": 1, "disagree": 0}, "mean_difference": 0.72, "mean_absolute_difference_as_percent_of_the_mean_size": 8.3, "mean_absolute_difference_in_changes_between_members_as_percent_of_their_mean_size": 0.0}, "HSE06 against r²SCAN+rVV10": {"on_each_member's_sign": {"agree": 2, "disagree": 0}, "on_each_pair's_order": {"agree": 1, "disagree": 0}, "mean_difference": 0.735, "mean_absolute_difference_as_percent_of_the_mean_size": 8.5, "mean_absolute_difference_in_changes_between_members_as_percent_of_their_mean_size": 11.9}}}, {"quantity": "the energy of the change from the bare film, against free HCl at 0 K, in eV for each (HCl taken up)", "methods_and_checks": ["Single points, in VASP unless another code is named, on r²SCAN+rVV10 structures that the learned potential PET-MAD searched, at 0 K with static nuclei. One-shot HSE06 is HSE06's energy and levels on r²SCAN+rVV10's orbitals, without self-consistency. It hasn't been checked against measurements. A search with twice the effort, from another seed, found a lower form, by over 0.02 J/m², in 3 of 34 films with an ending or moved ions that keep their phase. The largest gain was 0.09 J/m², or 8% of their mean surface energy. The records give the forms so found, but a film with no such start may have missed as much."], "members": [{"member": "n = 1", "note": "A film that we count as having left this phase is 0.37 J/m² lower in r²SCAN+rVV10. Any faces with which it leaves its phase are passed over, so its faces needn't be those that it has at other thicknesses. It was cut through a plane of cations, which left at least one face grooved or stepped, with its outer plane only partly filled. Its layers here are equal groups of cations in order of their heights as cut, and one may span two planes. It lies on another cut of the crystal than the one that breaks the fewest bonds, on which it ended higher or left its phase. Like films may lie on either cut, and a difference between them can be mainly due to that. The bare film that its change counts from lies on another cut of the crystal, so that change includes rearranging the film from one cut to the other. The bare film that its change counts from is only metastable, 0.54 J/m² over one that has left the phase, in r²SCAN+rVV10.", "r²SCAN+rVV10": -2.178, "r²SCAN": -2.029, "PBEsol": -2.046, "LDA": -2.441, "one-shot HSE06": -2.049, "HSE06": -2.054}, {"member": "n = 2", "note": "A film that we count as having left this phase is 0.28 J/m² lower in r²SCAN+rVV10. Any faces with which it leaves its phase are passed over, so its faces needn't be those that it has at other thicknesses. The bare film that its change counts from is only metastable, 0.54 J/m² over one that has left the phase, in r²SCAN+rVV10.", "r²SCAN+rVV10": -1.774, "r²SCAN": -1.542, "PBEsol": -1.525, "LDA": -1.994, "one-shot HSE06": -1.393, "HSE06": -1.397}], "agreement": {"margin": 0.03, "all methods": {"on_each_member's_sign": {"agree": 2, "disagree": 0}, "on_each_pair's_order": {"agree": 1, "disagree": 0}}, "r²SCAN against r²SCAN+rVV10": {"on_each_member's_sign": {"agree": 2, "disagree": 0}, "on_each_pair's_order": {"agree": 1, "disagree": 0}, "mean_difference": 0.191, "mean_absolute_difference_as_percent_of_the_mean_size": 9.6, "mean_absolute_difference_in_changes_between_members_as_percent_of_their_mean_size": 20.5}, "PBEsol against r²SCAN+rVV10": {"on_each_member's_sign": {"agree": 2, "disagree": 0}, "on_each_pair's_order": {"agree": 1, "disagree": 0}, "mean_difference": 0.191, "mean_absolute_difference_as_percent_of_the_mean_size": 9.6, "mean_absolute_difference_in_changes_between_members_as_percent_of_their_mean_size": 29.0}, "LDA against r²SCAN+rVV10": {"on_each_member's_sign": {"agree": 2, "disagree": 0}, "on_each_pair's_order": {"agree": 1, "disagree": 0}, "mean_difference": -0.241, "mean_absolute_difference_as_percent_of_the_mean_size": 12.2, "mean_absolute_difference_in_changes_between_members_as_percent_of_their_mean_size": 10.6}, "one-shot HSE06 against r²SCAN+rVV10": {"on_each_member's_sign": {"agree": 2, "disagree": 0}, "on_each_pair's_order": {"agree": 1, "disagree": 0}, "mean_difference": 0.255, "mean_absolute_difference_as_percent_of_the_mean_size": 12.9, "mean_absolute_difference_in_changes_between_members_as_percent_of_their_mean_size": 62.4}, "HSE06 against r²SCAN+rVV10": {"on_each_member's_sign": {"agree": 2, "disagree": 0}, "on_each_pair's_order": {"agree": 1, "disagree": 0}, "mean_difference": 0.251, "mean_absolute_difference_as_percent_of_the_mean_size": 12.7, "mean_absolute_difference_in_changes_between_members_as_percent_of_their_mean_size": 62.6}}}, {"quantity": "the mean surface stress, in N/m", "methods_and_checks": ["Single points, in VASP unless another code is named, on r²SCAN+rVV10 structures that the learned potential PET-MAD searched, at 0 K with static nuclei. One-shot HSE06 is HSE06's energy and levels on r²SCAN+rVV10's orbitals, without self-consistency. It hasn't been checked against measurements. A search with twice the effort, from another seed, found a lower form, by over 0.02 J/m², in 3 of 34 films with an ending or moved ions that keep their phase. The largest gain was 0.09 J/m², or 8% of their mean surface energy. The records give the forms so found, but a film with no such start may have missed as much."], "members": [{"member": "n = 1", "note": "A film that we count as having left this phase is 0.37 J/m² lower in r²SCAN+rVV10. Any faces with which it leaves its phase are passed over, so its faces needn't be those that it has at other thicknesses. It was cut through a plane of cations, which left at least one face grooved or stepped, with its outer plane only partly filled. Its layers here are equal groups of cations in order of their heights as cut, and one may span two planes. It lies on another cut of the crystal than the one that breaks the fewest bonds, on which it ended higher or left its phase. Like films may lie on either cut, and a difference between them can be mainly due to that. The bare film that its change counts from lies on another cut of the crystal, so that change includes rearranging the film from one cut to the other. The bare film that its change counts from is only metastable, 0.54 J/m² over one that has left the phase, in r²SCAN+rVV10.", "r²SCAN+rVV10": -1.08}, {"member": "n = 2", "note": "A film that we count as having left this phase is 0.28 J/m² lower in r²SCAN+rVV10. Any faces with which it leaves its phase are passed over, so its faces needn't be those that it has at other thicknesses. The bare film that its change counts from is only metastable, 0.54 J/m² over one that has left the phase, in r²SCAN+rVV10.", "r²SCAN+rVV10": -0.99}]}]}